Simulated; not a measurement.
{"step": "(CH3)2NNH2* → N(CH3)2* + NH2*", "covered_by": "(EtCp)*, 3 in the cell, or 1.9 a nm²", "abbreviations": {"EtCp": "ethylcyclopentadienyl, C7H9"}, "face": "Ru(0001)", "about": "Part of a network of reactions for the thermal atomic layer deposition of Ru on itself. The slab was cut from the crystal at rev-vdW-DF2's lattice (a = 2.711, c = 4.276 Å), and is 6.4 Å thick, with its lowest 50% of atoms held. In rev-vdW-DF2's tests of this slab with Cl, CO and an adatom, a finer k-mesh than the energies' moved an energy of adsorption by up to 0.01 eV (0.5%), a wider cell (where the site was the same) by 0.01 eV (0.6%), and more held layers by 0.07 eV (3.3%), where the percentages are of those energies' mean size.", "method": "Plane-wave PAW DFT in our DFT code. rev-vdW-DF2 made the structures and vibrations, from starts that learned potentials proposed, and r²SCAN+rVV10, optB88-vdW and RPBE are single points on those structures. optB88-vdW is close kin to rev-vdW-DF2, so their agreement shows little. RPBE has no dispersion, so it binds large fragments too weakly, to the slab and to each other. A star marks what is adsorbed. Energies are electronic, with no zero-point energy unless they say so. PET-MAD ran with D3 dispersion. The slab is Ru100, with its lowest 50 atoms held, in a cell of 1.59 nm² by 25 Å, with a dipole correction. Its k-mesh is 2×2 shifted for structures and 3×3 shifted for energies, which are extrapolated from a Gaussian smearing of 0.2 eV. Each energy had a search for lower electronic states. rev-vdW-DF2's also tested for a magnet, and the other methods have spin only where it found one. In a bond or a structure the slab's atoms are marked (s) and the layer's (l), and z is from the slab's highest atom under the layer alone. Atoms count as bonded within 1.22 times the sum of their covalent radii plus 0.1 Å, and hollows of different stacking aren't told apart. Wavenumbers are with the slab held still, so by the reduced mass the stretch of a bond to one of its atoms is too low, by up to about half where that atom is much the lighter. The layer is held still too, so the stretch of a heavy atom's bond to one of its light atoms can be several times too low. The layer's copies are spectators, and whatever the equation names is added to them. Every structure has that same count, which stay whole on the slab but are arranged anew, and its energy is taken against the layer alone, as its own search arranged it, which needn't be the lowest way. What is added can squeeze the spectators into the rest of a small cell, which can cost more than on a wide face at this coverage. Only a metal atom that is added, bare or in a complex, may bond to spectators, and not if one of its ligands is their like. Any other bond to one counts as another species, and so as another step. Whether such a layer would form, or last at a process's temperature, isn't tested here. Each reactant and product is at its lowest found, in a cell of its own with the whole layer.", "the_layer_alone_in_rev-vdW-DF2": {"copies_by_their_bonds": {"C to 1 Ru (×4); C to 2 Ru": 2, "C to 1 Ru (×5)": 1}}, "search": "The learned potential PET-MAD began 18 scans and 40 guesses with the bonds half made, tried tops in 64 further arrangements of the spectators, and refined the lowest. DFT tried 3 of its lowest paths, and a lower one may exist. Moves between sites, of the spectators too, are taken to be faster than the step.", "known_errors": ["Against 15 barriers of small molecules on Ru, Rh, Ir and NiAl, derived from measurements (three are those of functionals that match molecular beams, one of them RPBE), the mean absolute error was 0.41 eV (46% of the mean size) in rev-vdW-DF2, 0.50 (55%) in r²SCAN+rVV10, 0.35 (39%) in optB88-vdW and 0.16 (18%) in RPBE. On average rev-vdW-DF2 put the 7 from the gas 0.56 eV (77%) too low, the 5 splittings on the surface 0.29 eV (31%) too low and the 3 recombinations 0.28 eV (22%) too high. In rev-vdW-DF2, 29 differences between them of over 0.2 eV (0.87 on average) were 58% off, and 86% had the right sign. So rev-vdW-DF2 missed our pass mark (0.2 eV and 25%, with differences under 50% off and 85% right in sign). RPBE met it. Trends between faces are barely tested. No measured case had a halogen, a precursor or a large ligand, or was on Mo or a silicide.", "That check is of clean faces. Among spectators only two values were checked, water's binding among O on Ru and CO's barrier to burning among O on Rh (with 0.44 of a layer, against the measured 0.5), and the mean absolute error was 0.18 eV (20% of the mean size) in rev-vdW-DF2, 0.33 (37%) in r²SCAN+rVV10, 0.18 (21%) in optB88-vdW and 0.27 (30%) in RPBE. These are too few for a pass.", "A lower arrangement may exist. A fragment that is no step's reactant has seldom had such a start.", "Of 161 random states and tops on covered faces, a search twice as long from another seed found one lower by over 0.1 eV for 29 (18%), by 1.12 eV at most, and only a higher one for 25. It found one for 1 of the 2 that had none.", "In 14 random cases with no spin in the narrower cells, VASP's r²SCAN+rVV10 gave the saddles' heights over their two ends within 0.008 eV of this program's on average (1.0% of their mean size), and 0.04 eV at worst."], "outcome": "The top is a saddle that was converged on DFT's forces, with a negative curvature along its mode. DFT relaxations from its two sides gave the structures before and after it. Those could stop at 0.05 eV/Å, so either may be a shelf and no true minimum.", "top_above_the_reactants_eV": {"covered": {"rev-vdW-DF2": 0.24, "r²SCAN+rVV10": 0.32, "optB88-vdW": 0.21}, "clean": {"rev-vdW-DF2": 0.34, "r²SCAN+rVV10": 0.44, "optB88-vdW": 0.3, "RPBE": 0.34}}, "top_above_the_free_molecule_eV": {"covered": {"rev-vdW-DF2": -0.9, "r²SCAN+rVV10": -0.99, "optB88-vdW": -1.02, "RPBE": 0.77, "range": "1.79 eV, 195% of their mean size (0.12 eV without RPBE)", "signs": "differ, but only by RPBE's"}, "clean": {"rev-vdW-DF2": -1.47, "r²SCAN+rVV10": -1.63, "optB88-vdW": -1.51, "RPBE": -0.15}}, "rise_of_the_top_from_the_clean_face_eV": {"rev-vdW-DF2": 0.57, "r²SCAN+rVV10": 0.63, "optB88-vdW": 0.49, "RPBE": 0.92, "range": "0.43 eV, 66% of their mean size (0.14 eV without RPBE)", "signs": "agree"}, "rates": {"about": "By transition-state theory, at kT/h over the highest in free energy of the top and the two sides, with no tunnelling, diffusion or count of equivalent paths. Where two fragments meet, a constant is per site, and is to be multiplied by both coverages. The adsorbate's atoms vibrate harmonically on a rigid slab, with imaginary modes and those under 50 cm⁻¹ raised to that, which understates the entropy of what is loosely bound. They leave out the layer's own vibrations and the entropy of its arrangements. The products apart have no energy here, so no rise to them is counted.", "°C": [200, 300, 400], "forward": {"rev-vdW-DF2_zero_point_change_to_the_top_eV": -0.09, "rev-vdW-DF2_prefactor_over_the_top_at_300_°C_per_s": "6.2e+12", "log10_rate_constant_per_s": {"rev-vdW-DF2": [11.1, 11.4, 11.7], "r²SCAN+rVV10": [10.3, 10.8, 11.1], "optB88-vdW": [11.5, 11.8, 12.0], "RPBE": [8.9, 9.7, 10.2], "range": [2.6, 2.1, 1.8], "range_without_RPBE": [1.2, 1.0, 0.9]}}, "from_the_gas": {"about": "Of an ideal gas that is trapped at every collision, and then either leaves or takes this step, on 15 sites a nm². It assumes a free way to where the path begins, which may be a ready hole in the layer, so the real chance may be orders of magnitude lower.", "collisions_per_site_and_s_at_10_Pa": [10000.0, 9500.0, 8700.0], "log10_chance_per_collision_if_the_way_in_is_free": {"rev-vdW-DF2": [0.0, 0.0, 0.0], "r²SCAN+rVV10": [0.0, 0.0, 0.0], "optB88-vdW": [0.0, 0.0, 0.0], "RPBE": [-13.2, -11.6, -10.5], "range": [13.2, 11.6, 10.5], "range_without_RPBE": [0.0, 0.0, 0.0]}}}, "in_rev-vdW-DF2": {"apart": {"(CH3)2NNH2*": "N to 1 Ru (×2)", "NH2*": "N to 2 Ru"}, "along_the_path": {"before": {"eV_against_the_top_on_the_structures_mesh": -0.28, "parting_N5–N10_Å": 1.49, "bonded": "N to 1 Ru (×2)"}, "top": {"eV_against_the_top_on_the_structures_mesh": 0.0, "parting_N5–N10_Å": 1.86, "bonded": "N to 1 Ru (×2)"}, "after": {"eV_against_the_top_on_the_structures_mesh": -1.41, "parting_N5–N10_Å": 4.08, "bonded": "N to 1 Ru; N to 2 Ru"}}, "at_the_top": {"bonds_to_the_slab_Å": {"N5–Ru(s)": [2.16], "N10–Ru(s)": [2.04]}, "own_bonds_Å": {"C1–N5": 1.46, "N5–C6": 1.46}, "bader_charge_e": -0.14, "bader_charges_e": {"C1": 0.29, "N5": -0.74, "C6": 0.3, "N10": -0.79}, "work_function_eV": {"the_layer_alone": 3.76, "with_it": 3.31}, "wavenumbers_cm-1": "393i 88 114 138 203 212 269 293 326 355 464 495 544 805 869 879 996 1051 1101 1146 1176 1359 1379 1389 1406 1411 1424 1445 2847 2850 2915 2920 2957 2974 3295 3404", "to_the_nearest_spectators_Å": ["H8–H(l) 2.15", "H8–H(l) 2.27", "H12–H(l) 2.61"], "structure_Å": "C1 0.00 0.00 2.88; H2 -0.27 0.37 3.89; H3 0.60 0.75 2.34; H4 0.62 -0.90 2.99; N5 -1.19 -0.33 2.10; C6 -2.11 -1.14 2.90; H7 -3.07 -1.25 2.36; H8 -1.68 -2.15 3.03; H9 -2.27 -0.70 3.90; N10 -2.10 1.30 1.95; H11 -1.47 1.92 2.46; H12 -2.94 1.13 2.51; Ru(s) -1.00 -0.73 -0.01; Ru(s) -2.32 1.60 -0.05; H(l) -3.04 -3.77 2.66; H(l) 0.08 -3.43 2.39; H(l) -5.50 0.61 2.42"}}, "notes": ["Some of the clean face's values are from a cell of another width.", "In RPBE the reactant lies above the free molecule at this structure, so barriers and rates from that state mean little there."], "doubts": ["The barrier to getting through the layer from the gas has no estimate here, and may be what limits this step."], "run_times": ["a search for a fragment's layers with the learned potential PET-MAD (244 atoms): 4,527 s on 16 vCPUs (AMD EPYC).", "anneals by molecular dynamics, and relaxations with a learned potential, and not DFT (148 atoms): 138 s on one shared H100.", "relaxations with a learned potential, and not DFT (148 atoms): 2 s on one shared H100.", "rev-vdW-DF2 relaxation of a slab in our DFT code, 4 runs (148 atoms): 525 to 856 s each on 16 vCPUs (AMD EPYC).", "rev-vdW-DF2 single point on a slab in our DFT code, with a search for lower electronic states, 4 runs (148 to 160 atoms): 71 to 1,294 s each on 16 vCPUs (AMD EPYC).", "a search for a fragment's poses with the learned potential PET-MAD (112 atoms): 613 s on 16 vCPUs (AMD EPYC).", "a search for a step's saddles with the learned potential PET-MAD, 2 runs (112 to 160 atoms): 1,405 to 2,013 s each on 16 vCPUs (AMD EPYC, Intel Xeon).", "a search for a fragment's poses among spectators with the learned potential PET-MAD (160 atoms): 774 s on 16 vCPUs (AMD EPYC).", "rev-vdW-DF2 search for a saddle and its ends in our DFT code, with the learned potential PET-MAD choosing the steps (160 atoms): 3,545 s on 16 vCPUs (Intel Xeon).", "r²SCAN+rVV10 single point on a slab in our DFT code, with a search for lower electronic states, 2 runs (148 to 160 atoms): 371 to 453 s each on 16 vCPUs (AMD EPYC).", "optB88-vdW single point on a slab in our DFT code, with a search for lower electronic states, 2 runs (148 to 160 atoms): 160 to 412 s each on 16 vCPUs (AMD EPYC, Intel Xeon).", "RPBE single point on a slab in our DFT code, with a search for lower electronic states, 2 runs (148 to 160 atoms): 97 to 249 s each on 16 vCPUs (AMD EPYC, Intel Xeon).", "rev-vdW-DF2 force constants of an adsorbate by finite differences in our DFT code, 2 runs (160 atoms): 1,800 to 2,981 s each on 16 vCPUs (AMD EPYC, Intel Xeon)."]}